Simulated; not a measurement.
{"formula": "Zr5Ir3", "space_group": "P6_3/mcm", "property": "electron–phonon coupling and superconductivity", "method": {"name": "An attempt at harmonic phonons and their coupling to the electrons by linear response in PBEsol, with spin–orbit coupling, and then at the isotropic Eliashberg equations, with an assumed μ* of 0.13, the conventional value (arXiv:cond-mat/9604124), which we take at the phonons' root mean square energy", "program": "dft"}, "notes": ["The second relaxation has no spin–orbit coupling.", "It's in PBEsol since we don't run r²SCAN's linear response with spin–orbit coupling.", "The remaining notes are on the crystal's structure and ground state.", "A real form can lie above another if it is made at high pressure or temperature. DFT can also misrank two forms, as r²SCAN puts rutile above anatase, and hcp Co above bcc."], "caution": "Some of these results are doubtful; see the notes after them.", "values": {"electron_phonon_coupling_lambda": null, "superconducting_temperature_K": null}, "structure": {"cell": {"a": 8.039, "c": 5.52}, "sites": [["Zr", "4d", "1/3", "2/3", 0], ["Zr", "6g", 0.2427, 0, 0.25], ["Ir", "6g", 0.6024, 0, 0.25]], "relaxed_in": "r²SCAN", "starting_structure": "a calculated one from the Materials Project"}, "ground_state": {"method": "r²SCAN", "program": "dft", "energy_above_hull_meV_per_atom": 10, "magnetic_order": "none"}, "notes_on_the_results": {"notes": ["No value is given. Its Fermi surface has features that are too fine for the mesh. There were 2 runs, in which the phonons' mesh, the k-points and the Fermi surface's mesh stood for supercells of the following widths. At 16, 32 and 96 Å, the Fermi surface wasn't well resolved, and λ was 0.43. At 16, 32 and 128 Å, the same happened. No larger mesh was tried, by our limits on a calculation's memory and time.", "The run's numbers follow all the same. They may be far off.", "The DFT code relaxed the crystal again in PBEsol, where its volume is 2.6% smaller. Linear response gave its harmonic phonons and their coupling to the electrons, with spin–orbit coupling, on a mesh that stands for a supercell 16 Å wide. The electrons' smearing of 0.4 eV, with which the phonons were calculated, can hide a weak charge-density wave. For the sums over the Fermi surface, the phonons and their coupling were interpolated onto a much denser mesh.", "Coupling: λ = 0.43, with 0.61 states per eV per atom at PBEsol's Fermi level. The density of states is averaged over much less than 0.1 eV, and a mean over that range differs from it. The phonons that couple have a logarithmic mean of 12.6 meV and a root mean square of 15.1 meV, so λ⟨ω²⟩ = 98 meV². That product goes inversely as the mass of the atoms that move, so it weighs light atoms most, and compares the strength of scattering only between crystals of like masses. The highest phonon is 35.5 meV.", "Phonons under 13.7 meV give half of λ. By wavevector, the 44% of the zone that couples most strongly gives half. The three lowest of the 48 branches give 16%. By the atoms that move, Zr gives 0.23 and Ir gives 0.20.", "Transition: the isotropic Eliashberg equations give 0.38 K with an assumed repulsion of μ* = 0.13 at the phonons' root mean square energy, 0.80 K with 0.10 and 0.14 K with 0.16. McMillan's formula gives 0.44 K, and Allen and Dynes's 0.45 K.", "The anisotropic equations, which let the gap vary over the Fermi surface as it can in a clean crystal, and follow the density of states away from the Fermi level, give 0.32 K. At a quarter of that temperature, the middle 90% of the states at the Fermi level have gaps of 0.031 to 0.063 meV, a spread of 72% of their mean. With a transition under 1 K, that spread is unsure, and isn't among the values.", "The coupling makes the electrons 1 + λ = 1.43 times as heavy, and with that their heat capacity over the temperature is γ = 16.57 mJ/(mol K²) per formula unit. The bands alone give a plasma energy of E = 2.3 eV and a Fermi speed of v = 0.25 × 10⁶ m/s, in the mean over directions. Without defects, the London penetration depth is then ħc√(1 + λ)/E = 102 nm. Mitrović's fit gives a superconducting gap of Δ = 0.0576 meV for the isotropic transition, and so a coherence length of ħv/(πΔ(1 + λ)) = 640 nm.", "With an eighth of the points on the mesh for the Fermi surface, λ comes out 3% lower, and the transition within 0.1 K. The density of states on the mesh for the Fermi surface is 11% below the converged one, so λ is probably about as much too low. The figure that is given for the states at the Fermi level is the converged one, and not the mesh's. These numbers are from the run at 16, 32 and 128 Å. At q = (0, 0, 0.5) and q = (0.5, 0, 0.5) in the reciprocal axes of the cell that is given, where a distortion would double the primitive cell, the phonons are merely interpolated, so an instability there could be missed.", "The remaining notes are on the crystal's structure and ground state.", "The crystal lies 10 meV per atom above another structure of this formula, one from the Materials Project in space group P6_122."], "on_the_method": {"known_error": "In our tests on 11 heavy superconductors it gave 0.4 to 3.4 times the measured transition temperatures, and typically 0.8 times. Those runs had passed the checks that this one failed."}}, "run_times": {"this_property": ["PBEsol single point, 2 runs (16 atoms): 10 s (36 k-points) and 32 s (441 k-points) on 4 vCPUs (Intel Xeon).", "PBEsol relaxation (16 atoms, 175 k-points, 5 steps): 10 s on 16 vCPUs (AMD EPYC).", "PBEsol+SOC DFPT electron–phonon coupling with its ground state, Boltzmann resistivity and Eliashberg equations, 2 runs (16 atoms, 96 k-points, 12-point q-mesh): 1.7 h (2,592-point fine k- and q-mesh) and 1.9 h (6,144-point fine k- and q-mesh) on 60 vCPUs (Intel Xeon).", "Together these used 216 vCPU-hours."]}}